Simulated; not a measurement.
{"formula": "Cd3P2", "space_group": "P4_2/nmc", "property": "the band gap in LAK, TASK, mTASK or HLE17, semilocal stand-ins for a hybrid", "method": {"name": "a meta-GGA made for gaps, starting from the crystal as relaxed in r²SCAN", "program": "VASP 6.6.1", "settings": {"functional": "TASK"}, "run_in": "TASK", "in_general": "Each meta-GGA is self-consistent on the ground state's structure and magnetic order, without spin–orbit coupling. Against measured gaps, our mean signed errors for s–p semiconductors and for insulators over 4.5 eV were: TASK +0.1 and −0.5 eV, mTASK +0.4 and +0.5, LAK −0.2 and −2.4, HLE17 −0.3 and −1.7, and r²SCAN −0.6 and −2.5. All were low for oxides with empty d shells, and TASK averaged −0.7 in oxides and fluorides. VASP gives the levels, and our own scripts find the band edges. Any check in GPAW calls Libxc through a wrapper of our own for LAK and HLE17, and makes some of its PAW files afresh.", "caveats": ["This is the tetragonal Cd₃P₂, of the Zn₃P₂ type. It has also been described as cubic."]}, "values": {"band_gap_in_TASK_in_eV": 1.09, "excess_of_the_least_direct_gap_over_the_band_gap_in_TASK_in_eV": 0}, "structure": {"origin_choice": 2, "cell": {"a": 8.788, "c": 12.341}, "sites": [["Cd", "8g", 0.25, 0.0398, 0.1325], ["Cd", "8g", 0.25, 0.5068, 0.3998], ["Cd", "8g", 0.25, 0.5355, 0.8511], ["P", "4c", 0.75, 0.25, 0.0073], ["P", "4d", 0.25, 0.25, 0.4906], ["P", "8f", 0.0075, 0.9925, 0.25]], "relaxed_in": "r²SCAN", "starting_structure": "a calculated one from the Materials Project"}, "notes_on_the_results": {"notes": ["Band gap in TASK, by VASP, on the structure that r²SCAN gave: 1.09 eV, direct, at Γ.", "Band gap in r²SCAN itself, by our DFT code in the ground state: 0.38 eV, direct, at Γ."]}, "run_times": {"this_calculation": ["VASP, TASK ground state and band-edge search (40 atoms, 36 k-points): 28 min on 16 vCPUs (AMD EPYC)."]}}